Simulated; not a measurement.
{"formula": "InSb3S6", "space_group": "Cmc2_1", "property": "Bader charges", "method": {"name": "r²SCAN+rVV10, with Bader's analysis of the density", "program": "our DFT code", "known_error": "In our tests on over 100 crystals, our DFT code's and VASP's mean charges of an element differed by 0.01 e in the median, and by about 0.3 e at most, in perchlorates, where our DFT code's match a calculation with all the electrons."}, "notes": ["A Bader charge is not an oxidation state: in a salt it's usually smaller, and in an alloy it also counts how the atoms share the space.", "Our own script averages the atoms' charges, and gives any maximum of the density on a bond between two like atoms of a non-metal or metalloid to those atoms.", "The values leave out spin–orbit coupling.", "The remaining notes are on the crystal's structure and ground state.", "The gap in r²SCAN+rVV10 is typically 20 to 30% too narrow, by our tests."], "structure": {"cell": {"a": 11.23, "b": 13.914, "c": 6.685}, "sites": [["In", "4a", 0, 0.2191, 0], ["Sb", "4a", 0, 0.3862, 0.4744], ["Sb", "8b", 0.1842, 0.1175, 0.3805], ["S", "4a", 0, 0.0547, 0.1574], ["S", "4a", 0, 0.2243, 0.6381], ["S", "8b", 0.1585, 0.4633, 0.6874], ["S", "8b", 0.1765, 0.2737, 0.1922]], "relaxed_in": "r²SCAN+rVV10", "starting_structure": "a calculated one from the Alexandria database"}, "values": {"mean_charges_e": {"In": 1.34, "Sb": 1.31, "S": -0.88}, "mean_basin_volumes_Å3": {"In": 19.6, "Sb": 22.5, "S": 29.0}}, "ground_state": {"method": "r²SCAN+rVV10", "program": "our DFT code", "energy_above_hull_meV_per_atom": 107, "magnetic_order": "none"}, "run_times": {"this_property": ["Our DFT code, r²SCAN+rVV10 single point with Bader charges (20 atoms, 90 k-points): 23 s on 16 vCPUs (AMD EPYC)."]}}